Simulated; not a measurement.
{"formula": "NiPd2O2(SeO4)", "space_group": "C2/c", "property": "band gap and magnetic moments under pressure", "method": {"name": "r²SCAN+U (U = 2.4 eV on Ni), from cells of slightly less and more volume with the shape and atoms relaxed, at 0 K", "program": "dft", "known_error": "In our tests of r²SCAN on nine mostly stiff crystals without moments, the gap's dE/d ln V was on average 1.0 eV from the measured one and its dE/dP 7 meV per GPa, though a soft crystal's error per GPa can be many times that, and those tests say nothing of a magnet's slopes."}, "notes": ["The remaining notes are on the crystal's structure and ground state.", "In our tests on oxides of divalent Mn or Ni, the gap in r²SCAN with a U was mostly too narrow, by up to 1.8 eV.", "r²SCAN+U can choose the wrong magnetic order, or give one to a crystal that really has none."], "structure": {"cell": {"a": 12.519, "b": 7.043, "c": 5.358, "beta": 105.96}, "sites": [["Ni", "4e", 0, 0.1075, 0.25], ["Pd", "8f", 0.2474, 0.3236, 0.2208], ["Se", "4e", 0, 0.6885, 0.25], ["O", "8f", 0.0827, 0.1321, 0.6528], ["O", "8f", 0.0858, 0.2862, 0.1046], ["O", "8f", 0.22, 0.419, 0.5767]], "relaxed_in": "r²SCAN+U (U = 2.4 eV on Ni)", "starting_structure": "a calculated one from the Alexandria database"}, "values": {"gap_slope_with_pressure_meV_per_GPa": 17.7, "gap_slope_with_log_volume_eV": -2.51, "least_direct_gap_slope_with_log_volume_eV": -3.03, "log_moment_slope_with_log_volume": 0.06, "hydrostatic_bulk_modulus_GPa": 142}, "ground_state": {"method": "r²SCAN+U", "program": "dft", "energy_above_hull_meV_per_atom": 116, "band_gap_eV": 0.43, "magnetic_order": "antiferromagnetic"}, "notes_on_the_results": {"notes": ["With 2% less and more volume (steps of 0.02 in ln V), and the shape and atoms relaxed, in the same magnetic order, the pressure changes by +2.98 and −2.70 GPa, which is a bulk modulus of 142 GPa. Each 1% of volume changes a by 0.35%, b by 0.33% and c by 0.36%, and the angles too.", "The r²SCAN+U gap changes by +52 meV when squeezed and by −48 meV when stretched, so dE/d ln V is −2.51 eV and dE/dP is 17.7 meV per GPa.", "The least direct gap changes by +62 meV when squeezed and by −59 meV when stretched, so its dE/d ln V is −3.03 eV and its dE/dP is 21.3 meV per GPa.", "The integral of the spin density's size, which is 0.20 μB per atom, changes by −0.11% when squeezed and by +0.11% when stretched, so d ln m/d ln V is 0.06."]}, "run_times": {"this_property": ["r²SCAN+U relaxation in a fixed cell, 9 runs (40 atoms, 96 k-points, spin-polarised): from 46 s (2 steps) to 5.2 min (5 steps) on 16 vCPUs, summing to 31 min.", "r²SCAN+U single point with band energies, 3 runs (40 atoms, 96 k-points, bands at 55 k-points, spin-polarised): 45 s to 3.4 min each on 16 vCPUs, summing to 4.9 min.", "Together these used 9.5 vCPU-hours."]}}